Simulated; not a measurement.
{"formula": "V4Mn2Fe3", "space_group": "P-3m1", "property": "orbital make-up of the electronic states", "method": {"name": "r²SCAN, with Löwdin's projections of the states", "program": "our DFT code", "known_error": "In our tests on 61 crystals, our DFT code and VASP agreed within 0.05 eV on a centre and 1 point on a share nine times in ten, but another choice of orbitals often changes a share by 10 to 60% of itself, and typically moves a centre by 0.1 eV, or by 0.3 for an early metal's d and 0.7 for a metal's p."}, "notes": ["Our DFT code projects the states on free atoms' orbitals, made orthogonal by Löwdin's method, and our own script averages over energy, so counts and shares are approximate.", "A shell's centre is the mean energy of the middle 80% of its filled states, over all its element's atoms, and its marks are the means around their 10% and 90% points. Its count includes its share of the bonds, so a formally empty shell has one too.", "Energies are from the Fermi level, and states are counted down to −12 eV, or −17 for V 3d. A shell may have gaps between its marks, so its centre is a mean and needn't be a level. Weight in a distant band can pull a mark far out, and the centre too.", "Densities of states are of both spins, and are converged to about 5%, except beside narrow peaks and in dips. Those at the Fermi level are averaged over about 0.1 eV, so beside a steep edge they take in its tail.", "The rest of the states lies in shells that aren't named, such as most elements' outer s, or in no orbital, as between the atoms. Most metals' empty p shells aren't projected on, so their neighbours' counts and shares take in part of that weight.", "The remaining notes are on the crystal's structure and ground state.", "r²SCAN puts the magnetic metals Cr, Fe and Co too low in energy beside many of their compounds, so one that has been made can seem unstable, most of all where that element is among its competing phases.", "r²SCAN can give a metal moments that are too large, or that the real one lacks, and can choose the wrong order.", "r²SCAN's large moments on V made several metals' volumes over 5% too large in our tests."], "values": {"filled_shells": {"V 3d": {"electrons_per_atom": 3.9, "centre_eV": -2.29, "lower_mark_eV": -4.1, "upper_mark_eV": -0.8}, "Mn 3d": {"electrons_per_atom": 5.8, "centre_eV": -2.69, "lower_mark_eV": -4.2, "upper_mark_eV": -1.2}, "Fe 3d": {"electrons_per_atom": 6.7, "centre_eV": -3.06, "lower_mark_eV": -4.5, "upper_mark_eV": -1.3}}, "states_at_the_fermi_level_per_eV_per_atom": 0.46, "mean_states_per_eV_per_atom_in_ranges_from_the_fermi_level": {"−1.5 to 0 eV": 0.82, "−0.3 to 0 eV": 0.37, "0 to 0.3 eV": 0.61, "0 to 1.5 eV": 1.23}, "shares_at_the_fermi_level_percent": {"V 3d": 43, "Fe 3d": 20, "Mn 3d": 16, "the rest": 22}, "states_at_the_fermi_level_per_eV_per_atom_of_its_element": {"V 3d": 0.45, "Mn 3d": 0.33, "Fe 3d": 0.28}}, "structure": {"cell": {"a": 4.141, "c": 7.808}, "sites": [["V", "2c", 0, 0, 0.3336], ["V", "2d", "1/3", "2/3", 0.1112], ["Mn", "2d", "1/3", "2/3", 0.7779], ["Fe", "1a", 0, 0, 0], ["Fe", "2d", "1/3", "2/3", 0.4417]], "relaxed_in": "r²SCAN", "starting_structure": "a calculated one from the Alexandria database"}, "ground_state": {"method": "r²SCAN", "program": "our DFT code", "energy_above_hull_meV_per_atom": 40, "magnetic_order": "ferrimagnetic"}, "notes_on_the_results": {"notes": ["Within 1.5 eV of the Fermi level the density of states, per eV and atom and averaged over about 0.1 eV, is highest (1.76) at +1.40 eV. Within 1.5 eV of the Fermi level it is lowest (0.34) at −0.25 eV."]}, "run_times": {"this_property": ["Our DFT code, r²SCAN single point with density of states (9 atoms, 500 k-points, 2,916-point k-mesh for the density of states, spin-polarised): 34 s on 16 vCPUs (AMD EPYC)."]}}